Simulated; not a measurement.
{"formula": "Mo2CoRh", "space_group": "Pmmm", "property": "relaxed structure and formation energy", "method": {"name": "r²SCAN", "program": "dft", "known_error": "On magnetic metals in our tests, it missed measured formation enthalpies by 0.08 eV per atom and volumes by 2% on average. Its competing phases and elements may have used any of our builds. Put on one zero, their energies agreed within 0.13 meV per atom in nine of ten, but about one magnetic run in fifty ended in another state."}, "notes": ["A learned potential took the relaxation's first steps, and DFT finished it. No distortion of lower symmetry was looked for, except any that an order of spins or orbitals brings, so the crystal may be unstable against one.", "The hull is built from a list of measured and predicted phases of these elements, in the same method. Most of those were relaxed by a learned potential and then loosely by DFT, which in a few left the potential's cell as it was.", "In our tests the cohesive energies of 22 transition metals missed by 0.4 eV per atom on average, and a compound carries its elements' errors in proportion.", "The states at the Fermi level are averaged over about 0.1 eV.", "The formation energy is relative to bcc Mo, ferromagnetic fcc Co (lower in r²SCAN than its usual form) and fcc Rh.", "Our list of phases has no other structure of this formula, so none was compared.", "r²SCAN puts the magnetic metals Cr, Fe and Co too low in energy beside many of their compounds, so one that has been made can seem unstable, most of all where that element is among its competing phases. In our tests, the formation energies of CoSb, Co₂P, Zr₂Co, HfCo₂, FeGe, FeSi and Cr₃Si lay about 0.1 to 0.2 eV per atom above measured ones, but those of Pt's alloys with Cr or Fe (CrPt₃, FePt, FePt₃ and Fe₃Pt) lay about as far below.", "r²SCAN can give a metal moments that are too large, or that the real one lacks, and can choose the wrong order."], "structure": {"cell": {"a": 2.711, "b": 3.789, "c": 5.385}, "sites": [["Mo", "2q", 0, 0, 0.2393], ["Co", "1f", 0.5, 0.5, 0], ["Rh", "1h", 0.5, 0.5, 0.5]], "relaxed_in": "r²SCAN", "before_relaxation": {"source": "a calculated one from the Alexandria database", "space_group": "Pmmm", "cell": {"a": 2.705, "b": 3.828, "c": 5.402}, "sites": [["Mo", "2q", 0, 0, 0.2396], ["Co", "1f", 0.5, 0.5, 0], ["Rh", "1h", 0.5, 0.5, 0.5]]}}, "values": {"formation_energy_eV_per_atom": -0.015, "energy_above_hull_meV_per_atom": 81, "cohesive_energy_eV_per_atom": 5.37, "band_gap_eV": 0.0, "states_at_fermi_level_per_eV_per_atom": 0.52, "unenhanced_sommerfeld_coefficient_mJ_per_K2_per_mol_of_atoms": 1.23, "density_g_per_cm3": 10.62, "volume_Å3_per_atom": 13.83, "magnetic_order": "antiferromagnetic", "kind_of_order_is_decided_in_this_method": true, "net_moment_μB_per_formula_unit": 0.0, "dimensions_of_bonding": 3, "is_polar": false, "nearest_neighbours_Å": {"Mo–Mo": 2.58, "Mo–Co": 2.66, "Co–Rh": 2.69}, "neighbours": {"Mo": "4 Mo (1 at 2.58, 2 at 2.71 and 1 at 2.81 Å), 4 Co at 2.66 Å and 4 Rh at 2.72 Å [cuboctahedron]", "Co": "8 Mo at 2.66 Å, 2 Rh at 2.69 Å and 2 Co at 2.71 Å [cuboctahedron]", "Rh": "2 Co at 2.69 Å, 2 Rh at 2.71 Å and 8 Mo at 2.72 Å [cuboctahedron]"}, "lowest_mixture_of_other_formulas": [{"formula": "MoRh2", "space_group": "Pnma", "share_of_atoms": 0.375, "formation_energy_eV_per_atom": -0.256, "structure_is_from": "Alexandria"}, {"formula": "Mo", "share_of_atoms": 0.375}, {"formula": "Co", "share_of_atoms": 0.25}], "energy_above_that_mixture_meV_per_atom": 81}, "run_times": {"relaxation_and_ground_state": ["The learned potential PET-OMat, first guess at the structure, which DFT may not use (4 atoms): 9 s on 4 vCPUs (AMD EPYC).", "r²SCAN single point, 11 runs: from 8 s (4 atoms, 144 k-points, spin-polarised) to 35 s (8 atoms, 384 k-points, spin-polarised, light settings) on 4 vCPUs (Intel Xeon), summing to 4.6 min.", "r²SCAN single point, 3 runs (spin-polarised): from 13 s to 23 s (both of those: 16 atoms, 192 k-points, light settings) on 16 vCPUs (Intel Xeon), summing to 55 s.", "r²SCAN relaxation, 3 runs (spin-polarised): from 11 s (4 atoms, 700 k-points, 5 steps) to 29 s (8 atoms, 864 k-points, 5 steps) on 16 vCPUs (Intel Xeon), summing to 66 s.", "r²SCAN single point with band energies (8 atoms, 864 k-points, bands at 311 k-points, spin-polarised): 30 s on 16 vCPUs (Intel Xeon).", "Together these used 59 vCPU-minutes."]}}